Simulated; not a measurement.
{"formula": "CePaV2O8", "space_group": "C2", "property": "magnetic ground state among collinear orders", "method": {"name": "r²SCAN+U (U = 1 eV on Ce and 1 eV on V)", "program": "dft", "known_error": "On oxides and halides with a U in our tests, it told rightly whether a magnet has a net moment or is an antiferromagnet in 158 of 184, missed measured ordered moments by 0.3 μB on average, and gave an order to 10 of 11 that really have none."}, "notes": ["The moments are spins alone, and a site's is that within a sphere whose radius is about 0.4 of its atom's shortest bond.", "A label such as V1 counts that element's sites, in the structure's order.", "The values with spin–orbit coupling rest on a further run, with no atom moved and the spins started along c. All the others leave it out.", "Few compounds of Pa have been made, so a missing competing phase is likelier than usual.", "In our tests on oxides, the gap in r²SCAN with a U missed measured ones by 0.5 eV on average, and was about as often too wide as too narrow.", "With a U, an order of the d orbitals can distort a crystal far more than it really does."], "caution": "Some of these results are doubtful; see the notes after them.", "values": {"magnetic_order": "ferromagnetic", "kind_of_order_is_decided_in_this_method": true, "net_moment_μB_per_formula_unit": 3.0, "magnetisation_T": 0.25, "site_moments_μB": {"Ce": 0.2, "Pa": 0.06, "V1": 0.79, "V2": 1.41}, "with_spin_orbit": {"sizes_of_spin_moments_μB": {"Ce": 0.19, "V": {"from": 0.79, "to": 1.41}}, "net_spin_moment_μB_per_formula_unit": 2.99}, "without_it_on_the_same_k_points": {"sizes_of_spin_moments_μB": {"Ce": 0.2, "V": {"from": 0.79, "to": 1.41}}, "net_spin_moment_μB_per_formula_unit": 3.0}, "list_of_orders_from_another_structure_or_filling": [{"order": "parallel spins", "energy_meV_per_magnetic_atom": 0}, {"order": "spins opposed in 1/4 of the V–V pairs at 3.77 Å, half at 5.14 Å and half at 6.38 Å", "energy_meV_per_magnetic_atom": 10.4}, {"order": "spins opposed in half of the V–V pairs at 3.77 Å, none at 5.14 Å and half at 6.38 Å", "energy_meV_per_magnetic_atom": 12.2}, {"order": "spins opposed in 1/4 of the V–V pairs at 3.77 Å, half at 5.14 Å and 3/4 at 6.38 Å", "energy_meV_per_magnetic_atom": 13.1}, {"order": "spins opposed in all of the V–V pairs at 3.77 Å, none at 5.14 Å and all at 6.38 Å", "energy_meV_per_magnetic_atom": 16.2}]}, "structure": {"cell": {"a": 6.769, "b": 10.939, "c": 4.996, "beta": 129.67}, "sites": [["Ce", "2a", 0, 0, 0], ["Pa", "2b", 0, 0.2681, 0.5], ["V", "2a", 0, 0.5404, 0], ["V", "2b", 0, 0.7202, 0.5], ["O", "4c", 0.1447, 0.4268, 0.8972], ["O", "4c", 0.1626, 0.8382, 0.4006], ["O", "4c", 0.2303, 0.6002, 0.4513], ["O", "4c", 0.2432, 0.1666, 0.0168]], "relaxed_in": "r²SCAN+U (U = 1 eV on Ce and 1 eV on V)", "starting_structure": "a calculated one from the Alexandria database"}, "ground_state": {"method": "r²SCAN+U", "program": "dft", "energy_above_hull_meV_per_atom": 69}, "notes_on_the_results": {"notes": ["By their coarse meshes of k-points, the list's energies can be several meV off.", "The runs in the list of orders had another structure, spin state or filling of the orbitals than the ground state, so their energies don't measure the coupling of its spins.", "The crystal's relaxation began in space group I-4 with 12 atoms in the primitive cell, and didn't keep that symmetry.", "This is the lowest state found from eight collinear starts. The list's distances and energies, per V, are from rougher runs with fewer k-points, on the structure to which parallel spins first relaxed. With the two compared states relaxed and with the full k-points, the best other state (spins opposed in half of the pairs at 3.77 Å, none at 5.14 Å and half at 6.38 Å) lies 5.0 meV per V higher. The list leaves out further states, from +14.5 up.", "Parallel spins gain 182 meV per V by a distortion that changes the crystal's symmetry, to which an opposed order led, and the comparison allows for that. Much of that gain may come from another filling of the f orbitals, and not from the atoms' moves.", "The electrons with a U may settle in several states, and this is the lowest that a search found in this cell. The orbitals with a U have less symmetry than the starting structure, and the atoms were free to follow."]}}